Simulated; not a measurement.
{"formula": "Al11O15N", "space_group": "P1", "property": "lattice thermal conductivity", "of": {"temperature_K": 300}, "method": {"name": "the phonons' Boltzmann equation with three-phonon, four-phonon and isotope scattering, and wave-like tunnelling between branches, on forces from r²SCAN", "program": "The DFT code, phono3py 4.13 and FourPhonon 1.3, with our own scripts for the force constants", "known_error": "In our test of r²SCAN near 300 K on 44 crystals that are bonded in three dimensions, it lay typically 13% above single crystals' measured values and 50% above polycrystals', and one in ten was off by a factor of 2."}, "notes": ["The conductivity is a mean over directions, for the perfect lattice as it is at 0 K, whether or not that survives to this temperature.", "The force constants were fitted to the forces in 296 randomly displaced supercells, with Born charges found by perturbation theory with r²SCAN.", "The strongest bonds set the cubic forces' share, which says little of a loosely held atom.", "The carriers' medians are weighted by the heat that each mode carries, and that of the free path needn't be the product of the other two. These medians follow whichever modes still carry the heat, so more scattering can raise them.", "Branches are counted from the lowest at each wavevector.", "The phonons' mesh has 245 wavevectors, and a listed mode's share of the heat is that of all its equivalent wavevectors together. The modes nearest Γ also stand for the longer waves that the mesh misses, so their shares, and those of the lowest frequencies, depend on the mesh.", "Tunnelling between branches is in the conductivity, and is left out of the shares of the heat and of the medians.", "The crystal is taken as perfectly ordered, and any mixing of its elements on one kind of site, as in a solid solution, would usually lower the conductivity, and greatly if their masses differ widely.", "But for a few atoms, the crystal's cell is nearly 2 copies of a smaller one.", "The smaller cell's bands and phonon branches are folded into this one's zone, so a gap may be direct, or a state or mode lie at Γ, only by that folding.", "An element's sites are numbered in the order in which the structure lists them.", "Wavevectors q are in the reciprocal axes of the conventional cell.", "The remaining notes are on the crystal's structure and ground state.", "The gap in r²SCAN is typically 20 to 30% too narrow, by our tests."], "values": {"conductivity_W_per_m_K": 28, "conductivity_by_axis_W_per_m_K": {"a": 29, "b": 29, "c": 27}, "principal_conductivities_W_per_m_K": [26, 29, 30], "isotopically_pure_conductivity_W_per_m_K": 29, "conductivity_in_100_nm_grains_W_per_m_K": 13, "conductivity_by_axis_within_one_100_nm_grain_W_per_m_K": {"a": 13, "b": 14, "c": 12}, "frequency_below_which_heat_is_carried_in_100_nm_grains_cm-1": {"50%": 151, "90%": 319}, "percent_of_heat_by_the_lowest_three_branches_in_100_nm_grains": 67, "lattice_thermal_diffusivity_mm2_per_s": 10, "isochoric_heat_capacity_MJ_per_m3_K": 2.86, "heat_carriers": {"median_free_path_nm": 140, "median_speed_km_per_s": 6.3, "median_lifetime_ps": 17, "percent_of_heat_capacity_that_carries_half_the_heat": 0.52}, "frequency_below_which_heat_is_carried_cm-1": {"50%": 111, "90%": 219}, "percent_of_heat_by_frequency_cm-1": {"0 to 100": 42, "100 to 150": 30, "150 to 200": 14, "200 to 250": 6, "250 to 300": 2, "300 to 350": 1, "over 350": 4}, "percent_of_heat_by_branch": {"1": 25, "2": 36, "3": 22, "4": 4, "5": 3, "6": 1, "7 to 81": 8}, "modes_that_carry_the_most_heat": [{"branch": 1, "at": "q = (0, 0, 1/5)", "equivalent_wavevectors": 2, "frequency_cm-1": 55, "speed_km_per_s": 6.5, "lifetime_ps": 120, "percent_of_heat": 4.4}, {"branch": 2, "at": "q = (1/7, 0, 0)", "equivalent_wavevectors": 2, "frequency_cm-1": 57, "speed_km_per_s": 6.6, "lifetime_ps": 110, "percent_of_heat": 4.2}, {"branch": 3, "at": "q = (1/7, 0, 0)", "equivalent_wavevectors": 2, "frequency_cm-1": 89, "speed_km_per_s": 10, "lifetime_ps": 38, "percent_of_heat": 3.5}, {"branch": 2, "at": "q = (0, 1/7, 0)", "equivalent_wavevectors": 2, "frequency_cm-1": 58, "speed_km_per_s": 6.9, "lifetime_ps": 78, "percent_of_heat": 3.3}, {"branch": 2, "at": "q = (0, 0, 1/5)", "equivalent_wavevectors": 2, "frequency_cm-1": 58, "speed_km_per_s": 6.7, "lifetime_ps": 79, "percent_of_heat": 3.2}, {"branch": 3, "at": "q = (0, 1/7, 0)", "equivalent_wavevectors": 2, "frequency_cm-1": 91, "speed_km_per_s": 11, "lifetime_ps": 25, "percent_of_heat": 2.5}, {"branch": 1, "at": "q = (1/7, 1/7, 0)", "equivalent_wavevectors": 2, "frequency_cm-1": 79, "speed_km_per_s": 6.3, "lifetime_ps": 61, "percent_of_heat": 1.9}, {"branch": 3, "at": "q = (0, 0, 1/5)", "equivalent_wavevectors": 2, "frequency_cm-1": 79, "speed_km_per_s": 9.3, "lifetime_ps": 23, "percent_of_heat": 1.8}], "heat_capacity_weighted_anharmonic_linewidth_percent_of_frequency": 0.72, "cubic_forces_at_classical_thermal_displacements_percent_of_harmonic": 12, "four_phonon_percent_of_heat_carrying_phonons_scattering": 2, "tunnelling_percent_of_conductivity": 3}, "structure": {"cell": {"a": 5.58, "b": 5.642, "c": 7.872, "alpha": 89.85, "beta": 88.84, "gamma": 89.77}, "sites": [["Al", "1a", 0, 0, 0], ["Al", "1a", 0.0009, 0.4875, 0.0002], ["Al", "1a", 0.0145, 0.2455, 0.6168], ["Al", "1a", 0.0311, 0.7396, 0.3555], ["Al", "1a", 0.2668, 0.2421, 0.2382], ["Al", "1a", 0.2721, 0.7498, 0.7372], ["Al", "1a", 0.5007, 0.745, 0.1191], ["Al", "1a", 0.5196, 0.236, 0.8568], ["Al", "1a", 0.5343, 0.002, 0.4844], ["Al", "1a", 0.5328, 0.4884, 0.4743], ["Al", "1a", 0.7596, 0.7499, 0.738], ["O", "1a", 0.0163, 0.9745, 0.7453], ["O", "1a", 0.0171, 0.5157, 0.7461], ["O", "1a", 0.035, 0.4869, 0.2278], ["O", "1a", 0.0365, 0.9951, 0.2283], ["O", "1a", 0.242, 0.7405, 0.978], ["O", "1a", 0.2484, 0.2436, 0.9927], ["O", "1a", 0.2812, 0.2465, 0.4818], ["O", "1a", 0.283, 0.7342, 0.4968], ["O", "1a", 0.497, 0.4889, 0.245], ["O", "1a", 0.4975, 0.9958, 0.2508], ["O", "1a", 0.5161, 0.5079, 0.7297], ["O", "1a", 0.7531, 0.2488, 0.4987], ["O", "1a", 0.7619, 0.7383, 0.4896], ["O", "1a", 0.7754, 0.7425, 0.9853], ["O", "1a", 0.7877, 0.2458, 0.972], ["N", "1a", 0.5149, 0.9737, 0.727]], "relaxed_in": "r²SCAN", "starting_structure": "a calculated one from the Materials Project"}, "ground_state": {"method": "r²SCAN", "program": "dft", "energy_above_hull_meV_per_atom": 53, "magnetic_order": "none"}, "notes_on_the_results": {"notes": ["The direction of the lowest principal value lies 28° from the normal to a and b.", "The conductivity would be 2% higher without four-phonon scattering, and unchanged in the relaxation-time approximation.", "Our own correction for the longest sound waves, which phono3py's mesh samples poorly, gives 19% of the conductivity.", "The grains' walls are taken to scatter every phonon. The conductivity in grains includes 0.77 W/(m K) of tunnelling, which was calculated again with the walls' scattering added to the modes' widths. The values by axis within one grain include tunnelling.", "By the fitted force constants, the lowest optical mode at Γ is 208 cm⁻¹, with 52% of its kinetic energy on Al (13% on Al9 and 12% on Al4) and 48% on O (10% on O4); and the lowest mode of the waves that double the cell, at q = (0, 0, 1/2), is 120 cm⁻¹, moving the atoms mostly along a, with 58% of its kinetic energy on Al and 38% on O. A mode can be low because its atoms are heavy, so these shares needn't show which atom is held most loosely.", "A separate calculation of its harmonic spectrum, by frozen waves, found no imaginary mode at its own wavevectors."]}, "run_times": {"this_property": ["Drawing of randomly displaced supercells: 13 s on 4 vCPUs (AMD EPYC).", "r²SCAN single point, 294 runs: from 4 s (81 atoms, 6 k-points) to 26 s (81 atoms, 2×2×2 k-mesh) on 16 vCPUs, summing to 54 min.", "r²SCAN single point, 6 runs (81 atoms, 4 k-points): 25 to 26 s each on 4 vCPUs (Intel Xeon), summing to 2.6 min.", "r²SCAN DFPT permittivity and Born charges with their ground state (27 atoms, 36 k-points, further k-points of its own for the field's response): 20 s on 16 vCPUs (AMD EPYC).", "phono3py and FourPhonon, phonon Boltzmann transport with three-phonon scattering and randomly sampled four-phonon processes, after a fit of force constants to given forces (27 atoms, 245 three-phonon q-points): 1.9 h on 16 vCPUs (Intel Xeon).", "Together these used 45 vCPU-hours."]}}